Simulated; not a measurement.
{"formula": "ZrNbFe", "space_group": "Amm2", "property": "orbital make-up of the electronic states", "method": {"name": "r²SCAN, with Löwdin's projections of the states", "program": "our DFT code", "known_error": "In our tests on 61 crystals, our DFT code and VASP agreed within 0.05 eV on a centre and 1 point on a share nine times in ten, but another choice of orbitals often changes a share by 10 to 60% of itself, and typically moves a centre by 0.1 eV, or by 0.3 for an early metal's d and 0.7 for a metal's p."}, "notes": ["Our DFT code projects the states on free atoms' orbitals, made orthogonal by Löwdin's method, and our own script averages over energy, so counts and shares are approximate.", "A shell's centre is the mean energy of the middle 80% of its filled states, over all its element's atoms, and its marks are the means around their 10% and 90% points. Its count includes its share of the bonds, so a formally empty shell has one too.", "Energies are from the Fermi level, and states are counted down to −12 eV, or −17 for Zr 4d and Nb 4d. A shell may have gaps between its marks, so its centre is a mean and needn't be a level. Weight in a distant band can pull a mark far out, and the centre too.", "Densities of states are of both spins, and are converged to about 5%, except beside narrow peaks and in dips. Those at the Fermi level are averaged over about 0.1 eV, so beside a steep edge they take in its tail.", "The rest of the states lies in shells that aren't named, such as most elements' outer s, or in no orbital, as between the atoms. Most metals' empty p shells aren't projected on, so their neighbours' counts and shares take in part of that weight.", "The remaining notes are on the crystal's structure and ground state.", "r²SCAN puts the magnetic metals Cr, Fe and Co too low in energy beside many of their compounds, so one that has been made can seem unstable, most of all where that element is among its competing phases.", "r²SCAN can give a metal moments that are too large, or that the real one lacks, and can choose the wrong order."], "caution": "The crystal's structure or ground state is in some doubt; see the notes after the results.", "values": {"filled_shells": {"Zr 4d": {"electrons_per_atom": 3.0, "centre_eV": -1.66, "lower_mark_eV": -3.6, "upper_mark_eV": -0.4}, "Nb 4d": {"electrons_per_atom": 4.4, "centre_eV": -1.91, "lower_mark_eV": -3.7, "upper_mark_eV": -0.5}, "Fe 3d": {"electrons_per_atom": 6.7, "centre_eV": -2.43, "lower_mark_eV": -3.8, "upper_mark_eV": -0.7}}, "states_at_the_fermi_level_per_eV_per_atom": 0.84, "mean_states_per_eV_per_atom_in_ranges_from_the_fermi_level": {"−1.5 to 0 eV": 1.31, "−0.3 to 0 eV": 0.98, "0 to 0.3 eV": 0.83, "0 to 1.5 eV": 1.01}, "shares_at_the_fermi_level_percent": {"Nb 4d": 30, "Zr 4d": 29, "Fe 3d": 26, "the rest": 15}, "states_at_the_fermi_level_per_eV_per_atom_of_its_element": {"Zr 4d": 0.73, "Nb 4d": 0.76, "Fe 3d": 0.64}}, "structure": {"cell": {"a": 8.633, "b": 5.361, "c": 9.103}, "sites": [["Zr", "4c", 0.1977, 0, 0], ["Zr", "4c", 0.3231, 0, 0.3321], ["Nb", "4c", 0.2608, 0, 0.6606], ["Nb", "4d", 0, 0.2411, 0.2592], ["Fe", "2a", 0, 0, 0.5054], ["Fe", "2b", 0.5, 0, 0.8408], ["Fe", "4e", 0.5, 0.2383, 0.0801]], "relaxed_in": "r²SCAN", "starting_structure": "a guess, made by putting other elements into another crystal's structure, and relaxing or resizing it with learned potentials"}, "ground_state": {"method": "r²SCAN", "program": "our DFT code", "energy_above_hull_meV_per_atom": 89, "magnetic_order": "antiferromagnetic", "kind_of_order_is_decided_in_this_method": false}, "notes_on_the_results": {"notes": ["Within 1.5 eV of the Fermi level the density of states, per eV and atom and averaged over about 0.1 eV, is highest (1.64) at −1.20 eV. Within 1.5 eV of the Fermi level it is lowest (0.82) at +0.05 eV.", "The remaining notes are on the crystal's structure and ground state.", "The magnetic order is undecided, since the lowest states are too close to rank with confidence.", "In its magnetic order, a distortion shifts atoms by up to 0.01 Å, which is averaged out in the structure that is given."]}, "run_times": {"this_property": ["Our DFT code, r²SCAN single point with density of states (24 atoms, 192 k-points, 784-point k-mesh for the density of states, spin-polarised): 7.3 min on 16 vCPUs (AMD EPYC)."]}}